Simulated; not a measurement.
{"formula": "Cu4MnSi2S7", "space_group": "C2", "property": "lattice thermal conductivity", "of": {"temperature_K": 600}, "method": {"name": "the phonons' Boltzmann equation with three-phonon, four-phonon and isotope scattering but none by spins, and wave-like tunnelling between branches, on forces from r²SCAN", "program": "The DFT code, phono3py 4.13 and FourPhonon 1.3, with our own scripts for the force constants", "known_error": "In our test of r²SCAN near 300 K on 7 crystals with such strongly damped phonons, it was typically a factor of 1.4 from the measured value, and mostly too low. None of those was a metal or a magnet, or held hydrogen."}, "notes": ["The crystal is taken as perfectly ordered, and any mixing of its elements on one kind of site, as in a solid solution, would usually lower the conductivity, and greatly if their masses differ widely.", "The conductivity is a mean over directions, for the perfect lattice as it is at 0 K, whether or not that survives to this temperature.", "The force constants were fitted to the forces in 70 randomly displaced supercells, with Born charges found by perturbation theory with PBEsol+U, on the crystal as relaxed in that, with a U of 3.9 eV on Mn.", "The strongest bonds set the cubic forces' share, which says little of a loosely held atom.", "The carriers' medians are weighted by the heat that each mode carries, and that of the free path needn't be the product of the other two. These medians follow whichever modes still carry the heat, so more scattering can raise them.", "Branches are counted from the lowest at each wavevector.", "The phonons' mesh has 630 wavevectors, and a listed mode's share of the heat is that of all its equivalent wavevectors together. The modes nearest Γ also stand for the longer waves that the mesh misses, so their shares, and those of the lowest frequencies, depend on the mesh. The four-phonon rates are sampled at random, so the lifetime and share of a mode that is scattered mostly that way can be far off.", "Tunnelling between branches is in the conductivity, and is left out of the shares of the heat and of the medians.", "An element's sites are numbered in the order in which the structure lists them.", "The heat capacity and the diffusivity too are the vibrations' alone.", "Wavevectors q are in the reciprocal axes of the conventional cell.", "The remaining notes are on the crystal's structure and ground state.", "r²SCAN can choose the wrong magnetic order, or give one to a crystal that really has none."], "caution": "Some of these results are doubtful; see the notes after them.", "structure": {"cell": {"a": 11.522, "b": 5.324, "c": 8.298, "beta": 99.52}, "sites": [["Cu", "4c", 0.1403, -0.0003, 0.4359], ["Cu", "4c", 0.2091, 0.5, 0.1424], ["Mn", "2a", 0, 0.0166, 0], ["Si", "4c", 0.077, 0.5215, 0.7108], ["S", "2b", 0, 0.2788, 0.5], ["S", "4c", 0.0645, 0.7381, 0.2262], ["S", "4c", 0.1471, 0.2765, 0.9074], ["S", "4c", 0.215, 0.741, 0.6469]], "relaxed_in": "r²SCAN", "starting_structure": "a guess, made by putting other elements into another crystal's structure, and relaxing or resizing it with learned potentials"}, "values": {"conductivity_W_per_m_K": 2.1, "conductivity_by_axis_W_per_m_K": {"a": 2.2, "b": 2.0, "c": 2.1}, "isotopically_pure_conductivity_W_per_m_K": 2.1, "conductivity_in_100_nm_grains_W_per_m_K": 1.3, "conductivity_by_axis_within_one_100_nm_grain_W_per_m_K": {"a": 1.4, "b": 1.2, "c": 1.3}, "frequency_below_which_heat_is_carried_in_100_nm_grains_cm-1": {"50%": 41, "90%": 63}, "percent_of_heat_by_the_lowest_three_branches_in_100_nm_grains": 91, "lattice_thermal_diffusivity_mm2_per_s": 0.95, "isochoric_heat_capacity_MJ_per_m3_K": 2.23, "heat_carriers": {"median_free_path_nm": 70, "median_speed_km_per_s": 3.0, "median_lifetime_ps": 19, "percent_of_heat_capacity_that_carries_half_the_heat": 0.18}, "frequency_below_which_heat_is_carried_cm-1": {"50%": 33, "90%": 58}, "percent_of_heat_by_frequency_cm-1": {"0 to 20": 12, "20 to 30": 31, "30 to 40": 21, "40 to 50": 17, "50 to 60": 11, "60 to 70": 4, "over 70": 4}, "percent_of_heat_by_branch": {"1": 42, "2": 37, "3": 17, "4": 1, "5": 0, "6": 0, "7 to 42": 3}, "modes_that_carry_the_most_heat": [{"branch": 1, "at": "q = (1/5, 0, 0)", "equivalent_wavevectors": 2, "frequency_cm-1": 17, "speed_km_per_s": 3.6, "lifetime_ps": 72, "percent_of_heat": 4.3}, {"branch": 1, "at": "q = (0, 0, 1/7)", "equivalent_wavevectors": 2, "frequency_cm-1": 15, "speed_km_per_s": 3.0, "lifetime_ps": 93, "percent_of_heat": 4.0}, {"branch": 3, "at": "q = (1/5, 0, 0)", "equivalent_wavevectors": 2, "frequency_cm-1": 33, "speed_km_per_s": 5.4, "lifetime_ps": 26, "percent_of_heat": 3.6}, {"branch": 2, "at": "q = (0, 1/9, 0)", "equivalent_wavevectors": 2, "frequency_cm-1": 23, "speed_km_per_s": 3.2, "lifetime_ps": 56, "percent_of_heat": 3.5}, {"branch": 2, "at": "q = (0, 0, 1/7)", "equivalent_wavevectors": 2, "frequency_cm-1": 20, "speed_km_per_s": 3.3, "lifetime_ps": 66, "percent_of_heat": 3.4}, {"branch": 2, "at": "q = (0, 1/9, 1/7)", "equivalent_wavevectors": 4, "frequency_cm-1": 28, "speed_km_per_s": 3.3, "lifetime_ps": 31, "percent_of_heat": 3.2}, {"branch": 1, "at": "q = (0, 1/9, 0)", "equivalent_wavevectors": 2, "frequency_cm-1": 22, "speed_km_per_s": 3.0, "lifetime_ps": 57, "percent_of_heat": 3.2}, {"branch": 2, "at": "q = (1/5, 0, 0)", "equivalent_wavevectors": 2, "frequency_cm-1": 20, "speed_km_per_s": 3.4, "lifetime_ps": 59, "percent_of_heat": 3.1}], "heat_capacity_weighted_anharmonic_linewidth_percent_of_frequency": 7.2, "cubic_forces_at_classical_thermal_displacements_percent_of_harmonic": 29, "four_phonon_percent_of_heat_carrying_phonons_scattering": 22, "tunnelling_percent_of_conductivity": 13}, "ground_state": {"method": "r²SCAN", "program": "dft", "energy_above_hull_meV_per_atom": 0, "magnetic_order": "antiferromagnetic"}, "notes_on_the_results": {"notes": ["The forces are those of the antiferromagnetic state that was calculated, at 0 K. Its spins then have less symmetry than the crystal, so the fit averages the force constants over their domains, and misses the harmonic forces by 0.6%. Heat that the spins carry is left out, and so is their scattering of phonons. That scattering would lower the lattice's part, above all where the spins are disordered. In our test at 300 K, MnF₂, MnO and MnTe, and NiO and Fe₂O₃ with a U, came out at 0.7 to 1.4 times their measured conductivities, but Cr₂O₃ at 3.4 times.", "The conductivity would be 25% higher without four-phonon scattering, and unchanged in the relaxation-time approximation.", "Our own correction for the longest sound waves, which phono3py's mesh samples poorly, gives 20% of the conductivity.", "The grains' walls are taken to scatter every phonon. The conductivity in grains includes 0.27 W/(m K) of tunnelling, which was calculated again with the walls' scattering added to the modes' widths. The values by axis within one grain include tunnelling.", "Tunnelling isn't calculated again for the mean values without four-phonon scattering and with one isotope of each element, but is held at 0.27 W/(m K).", "By the fitted force constants, the lowest optical mode at Γ is 67 cm⁻¹, with 63% of its kinetic energy on Cu (55% on Cu2), 21% on S (11% on S3) and 13% on Mn; and the lowest mode of the waves that double the cell, at q = (0, 0, 1/2), is 44 cm⁻¹, moving the atoms mostly along a, with 59% of its kinetic energy on Cu (39% on Cu1 and 20% on Cu2) and 31% on S (12% on S4). A mode can be low because its atoms are heavy, so these shares needn't show which atom is held most loosely.", "At 600 K its phonons are strongly damped. Heat then also shifts their frequencies, which is left out, and can change the value by a third or more.", "A separate calculation of its harmonic spectrum, by frozen waves, found no imaginary mode at its own wavevectors.", "The remaining notes are on the crystal's structure and ground state.", "Without a U, the gap in r²SCAN of a compound with moments on an open d shell can be several times too narrow."]}, "run_times": {"this_property": ["Drawing of randomly displaced supercells: 4 s on 4 vCPUs (AMD EPYC).", "r²SCAN single point, 74 runs (spin-polarised): from 29 s (84 atoms, 4 k-points) to 2.9 min (140 atoms, 9 k-points) on 16 vCPUs, summing to 89 min.", "PBEsol+U single point, 2 runs (28 atoms, spin-polarised): 16 s (18 k-points) and 41 s (90 k-points) on 16 vCPUs (AMD EPYC).", "PBEsol+U relaxation (28 atoms, 18 k-points, spin-polarised, 6 steps): 23 s on 16 vCPUs (AMD EPYC).", "PBEsol+U single point with band energies, 2 runs (28 atoms, 90 k-points, spin-polarised): 53 s (bands at 7 k-points) and 1.9 min (bands at 109 k-points) on 16 vCPUs (AMD EPYC).", "PBEsol+U DFPT permittivity and Born charges with their ground state (28 atoms, 60 k-points, further k-points of its own for the field's response, spin-polarised): 5.4 min on 16 vCPUs (AMD EPYC).", "phono3py and FourPhonon, phonon Boltzmann transport with three-phonon scattering and randomly sampled four-phonon processes, after a fit of force constants to given forces (14 atoms, 630 three-phonon q-points): 11 min on 16 vCPUs (AMD EPYC).", "Together these used 29 vCPU-hours."]}}